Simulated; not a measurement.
{"formula": "Mg14FeBi", "space_group": "P-6m2", "property": "Bader charges", "method": {"name": "r²SCAN, with Bader's analysis of the density", "program": "our DFT code", "known_error": "In our tests on over 100 crystals, our DFT code's and VASP's mean charges of an element differed by 0.01 e in the median, and by about 0.3 e at most, in perchlorates, where our DFT code's match a calculation with all the electrons."}, "notes": ["A Bader charge is not an oxidation state: in a salt it's usually smaller, and in an alloy it also counts how the atoms share the space.", "Our own script averages the atoms' charges, and gives any maximum of the density on a bond between two like atoms of a non-metal or metalloid to those atoms.", "Electrons between the atoms, as in an electride, count as an atom's unless the density has a maximum there.", "The values leave out spin–orbit coupling.", "The remaining notes are on the crystal's structure and ground state.", "r²SCAN puts the magnetic metals Cr, Fe and Co too low in energy beside many of their compounds, so one that has been made can seem unstable, most of all where that element is among its competing phases.", "r²SCAN can give a metal moments that are too large, or that the real one lacks, and can choose the wrong order."], "caution": "Some of these results are doubtful; see the notes after them.", "structure": {"cell": {"a": 6.312, "c": 10.237}, "sites": [["Mg", "2g", 0, 0, 0.2508], ["Mg", "3j", 0.8348, 0.1652, 0], ["Mg", "3k", 0.833, 0.167, 0.5], ["Mg", "6n", 0.4988, 0.5012, 0.2385], ["Fe", "1c", "1/3", "2/3", 0], ["Bi", "1d", "1/3", "2/3", 0.5]], "relaxed_in": "r²SCAN", "starting_structure": "a calculated one from the Alexandria database"}, "values": {"mean_charges_e": {"Mg": null, "Fe": -3.73, "Bi": -2.57}, "mean_basin_volumes_Å3": {"Mg": 14.1, "Fe": 54.4, "Bi": 51.4}, "electrons_outside_the_atoms_per_formula_unit": null}, "ground_state": {"method": "r²SCAN", "program": "our DFT code", "energy_above_hull_meV_per_atom": 106, "magnetic_order": "ferromagnetic", "kind_of_order_is_decided_in_this_method": false}, "notes_on_the_results": {"notes": ["The density has maxima away from the nuclei, whose 5.06 electrons per formula unit belong to no atom.", "Some are so faint that a small change of the density could remove them. Mg has +0.81 e with them and about +0.45 without, so its charge is not settled.", "The basins leave out 14% of the cell, where the density is under 0.001 electrons per bohr³ or belongs to no atom.", "The remaining notes are on the crystal's structure and ground state.", "The magnetic order is undecided, since an order that lay near or below parallel spins in rougher runs has no final run on this structure.", "A distortion to a lower symmetry strains the crystal by up to 0.3% and shifts atoms by up to 0.02 Å, which is averaged out in the structure that is given."]}, "run_times": {"this_property": ["Our DFT code, r²SCAN single point with Bader charges (32 atoms, 320 k-points, spin-polarised): 14 min on 16 vCPUs (Intel Xeon)."]}}